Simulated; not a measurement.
{"formula": "BaAgBiS3", "space_group": "P2_1/m", "property": "dielectric response", "method": {"name": "r²SCAN perturbation theory for the field, and r²SCAN+rVV10 finite displacements for the vibrations, at 0 K", "program": "dft", "known_error": "In our tests of r²SCAN on salts of Pb or Bi, without spin–orbit coupling, the static permittivity was typically 17% from the measured one and up to 68% (12 crystals), and no electronic permittivity under 10 was compared with a measurement."}, "notes": ["The indices and the reflectance, at normal incidence, hold well below the gap and above the vibrations, and the polarisability is by Clausius and Mossotti's relation. A single permittivity is a mean over directions, and the single index and the reflectance follow from the mean electronic permittivity. The principal indices are listed lowest first, and the birefringence is their spread.", "Tensors have x along a and y in the plane of a and b, and a Born tensor is that of the atom at its site's listed position, with a row for each direction of the field. An element's sites are numbered in the structure's order.", "The listed frequencies are harmonic, at Γ and transverse, with each degenerate set given once. Stability away from Γ wasn't calculated.", "The remaining notes are on the crystal's structure and ground state.", "r²SCAN+rVV10 puts Cu's and Ag's filled d levels too high, so such a compound's gap is typically 0.6 to 1.1 eV too narrow, and can close.", "With spin–orbit coupling a gap in r²SCAN+rVV10 is usually too narrow, so it needn't be nearer the real one than the gap without."], "caution": "Some of these results are doubtful; see the notes after them.", "structure": {"cell": {"a": 8.448, "b": 4.158, "c": 9.164, "beta": 105.39}, "sites": [["Ag", "2e", 0.0899, 0.25, 0.0905], ["Ba", "2e", 0.2024, 0.25, 0.7476], ["Bi", "2e", 0.6761, 0.25, 0.6563], ["S", "2e", 0.103, 0.25, 0.3761], ["S", "2e", 0.554, 0.25, 0.3436], ["S", "2e", 0.7582, 0.25, 0.9818]], "relaxed_in": "r²SCAN+rVV10", "starting_structure": "a calculated one from the Alexandria database"}, "values": {"static_permittivity": 38.3, "electronic_permittivity": 7.38, "ionic_permittivity": 31.0, "refractive_index": 2.72, "principal_refractive_indices": [2.49, 2.761, 2.883], "birefringence": 0.393, "reflectance_below_the_gap": 0.213, "electronic_polarisability_Å3_per_formula_unit": 25.2, "static_permittivity_tensor": [[18.5, 0, 6.6], [0, 70.5, 0], [6.6, 0, 26.1]], "electronic_permittivity_tensor": [[6.52, 0, 0.6], [0, 8.31, 0], [0.6, 0, 7.3]], "born_charges_e": [{"site": "Ag", "mean": 0.79, "tensor": [[0.73, 0, 0.18], [0, 0.99, 0], [0.36, 0, 0.65]]}, {"site": "Ba", "mean": 3.05, "tensor": [[3.23, 0, -0.69], [0, 2.7, 0], [-0.69, 0, 3.21]]}, {"site": "Bi", "mean": 4.83, "tensor": [[3.3, 0, 1.5], [0, 6.35, 0], [1.03, 0, 4.83]]}, {"site": "S1", "mean": -2.97, "tensor": [[-2.84, 0, -0.2], [0, -3.91, 0], [-0.29, 0, -2.17]]}, {"site": "S2", "mean": -3.07, "tensor": [[-2.79, 0, -0.43], [0, -3.78, 0], [-0.13, 0, -2.64]]}, {"site": "S3", "mean": -2.62, "tensor": [[-1.63, 0, -0.36], [0, -2.35, 0], [-0.28, 0, -3.89]]}], "infrared_active_frequencies_cm-1": [38, 46, 52, 76, 80, 110, 118, 127, 168, 174, 196, 211, 212, 251, 253], "permittivity_that_each_adds": [0.17, 9.02, 4.4, 0.02, 0.91, 1.5, 6.75, 5.69, 0.46, 0.61, 1.26, 0.09, 0.01, 0.05, 0.0], "other_optical_frequencies_cm-1": [38, 40, 61, 62, 71, 96, 96, 99, 118, 143, 159, 194, 202, 211, 217, 225, 233, 266], "highest_polar_longitudinal_frequency_cm-1": 270}, "ground_state": {"method": "r²SCAN+rVV10", "program": "dft", "energy_above_hull_meV_per_atom": 22, "magnetic_order": "none"}, "notes_on_the_results": {"notes": ["The least direct gap is only 1.47 eV in r²SCAN+rVV10, whose gaps are usually too narrow, and spin–orbit coupling is left out, so the electronic permittivity and the figures that follow from it may be far off.", "Of the 31.0 that the ions add to the mean permittivity, 9.02 comes from the vibration at 46 cm⁻¹ (kinetic energy 61% Bi, 20% Ba and 14% Ag), 6.75 from that at 118 cm⁻¹ (69% S and 29% Ba) and 5.69 from that at 127 cm⁻¹ (70% S and 18% Ba). The lowest vibration that adds 0.1 or more is at 38 cm⁻¹ (56% Ag, 24% Ba and 12% S), and adds 0.17. The polar vibrations' mean frequency, weighted by what each adds and taken over inverse squares, is 66 cm⁻¹.", "The lowest optical vibration's kinetic energy is 54% Bi and 36% Ba, and the highest one's 99% S.", "The structure's symmetry forbids piezoelectricity."]}, "run_times": {"this_property": ["r²SCAN+rVV10 finite-difference Γ-point phonons with their ground state (12 atoms, 72 k-points): 2.9 min on 16 vCPUs (Intel Xeon).", "r²SCAN DFPT permittivity and Born charges with their ground state (12 atoms, 72 k-points, further k-points of its own for the field's response): 42 s on 16 vCPUs (AMD EPYC).", "Together these used 57 vCPU-minutes."]}}